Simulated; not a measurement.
{"formula": "Se", "space_group": "C2/m", "property": "one free layer's structure and bands, and the energy to peel it off the crystal", "method": {"name": "r²SCAN+rVV10, with HSE06 for the gap that is marked so", "program": "our DFT code", "known_error": "In our tests its exfoliation energies lay within the wide scatter of measurements for three crystals and 35% under the one measurement for a fourth, the gaps of 11 monolayers were on average a fifth narrower than tunnelling spectra give on a substrate (which itself narrows them), and the ionisation energies of three dichalcogenides were within 0.15 eV of the usual values on a substrate, so that with the narrow gaps their affinities came out 0.4 to 0.6 eV too large, while wide-gap BN's ionisation energy was 1.5 eV too small. Those tests were all without HSE06."}, "notes": ["Energies are for each Å² that the layer has in the crystal.", "X lies along the layer's a, and Y along its b.", "The layer's values leave out spin–orbit coupling.", "The shortest contact between the crystal's layers is Se–Se.", "The layer was relaxed with about 14 Å of vacuum between its images, keeping its symmetry, and wasn't tested for distortions or unstable vibrations. Its cell is converged to about 0.3% by its stress, with any steps made between relaxations in fixed cells.", "The space group and the ground state are the bulk crystal's, as are the sizes of the errors in the later notes, though their warnings about the method hold for the layer too."], "caution": "Some of these results are doubtful; see the notes after them.", "structure": {"free_layer": {"layer_group_in_its_standard_setting": "p2/m11", "cell": {"a": 3.695, "b": 4.899, "gamma": 90.0}, "columns": ["element", "x", "y", "height_Å"], "atoms": [["Se", 0.5, 0.3421, -0.879], ["Se", 0.0, 0.0, 0.0], ["Se", 0.5, 0.6579, 0.879]], "relaxed_in": "r²SCAN+rVV10"}, "bulk_crystal": {"cell": {"a": 8.136, "b": 3.72, "c": 5.059, "beta": 92.78}, "sites": [["Se", "2a", 0, 0, 0], ["Se", "4i", 0.395, 0, 0.3303]], "relaxed_in": "r²SCAN+rVV10", "starting_structure": "a calculated one from the Alexandria database"}}, "values": {"exfoliation_energy_meV_per_Å2": 17.8, "exfoliation_energy_meV_per_atom": 112, "layer_band_gap_eV": 1.61, "layer_gap_is_direct": null, "layer_least_direct_gap_eV": 1.7, "layer_least_direct_gap_at": "Γ", "layer_band_gap_hse06_eV": 1.98, "layer_ionisation_energy_eV": 5.3, "layer_electron_affinity_eV": 3.69, "layer_magnetic_order": "none", "layer_thickness_between_outermost_nuclei_Å": 1.76, "layer_strain_when_freed_percent": {"least": -3.1, "greatest": -0.7}, "layer_spacing_in_the_crystal_Å": 4.06, "shortest_contact_between_layers_Å": 3.52}, "ground_state": {"method": "r²SCAN+rVV10", "program": "our DFT code", "energy_above_hull_meV_per_atom": 86, "magnetic_order": "none"}, "repeats": [{"of": "the peeling of one layer", "report": ["Where the record gives no value, any figure that this repeat has for it isn't a value either.", "VASP repeated the free layer in r²SCAN+rVV10, with its atoms where our DFT code left them, and our DFT code's figures are in brackets: its gap is 1.61 eV (1.61), its least direct gap is 0.09 eV more than that (0.09), its highest filled level lies 5.30 eV below the vacuum's (5.30), its lowest empty one 3.70 eV (3.69) and the exfoliation energy is 17.4 meV/Å² (17.8). The band edges were looked for on a mesh, at the special points and where our DFT code has them, in the cell that it finds for the bands, with no further search."]}], "notes_on_the_results": {"notes": ["The layer's gap comes out indirect, with its valence top at Γ and its conduction bottom at a point 0.2 of the way from Γ to X, but by under 0.1 eV, too little for the method to settle.", "In HSE06, by our DFT code, at the same positions and without spin–orbit coupling, the layer's gap is 1.98 eV, indirect by 0.11 eV. The crystal's gap in HSE06 is 0.84 eV.", "The remaining notes are on the crystal's structure and ground state.", "Another structure of this formula, a measured one (COD 9008579) in space group P3_221, whose strongest bonds, judged by their lengths, form chains, lies 86 meV per atom below the crystal.", "At its size, the gap in r²SCAN+rVV10 is typically 20 to 40% too narrow, by our tests, and can be under half the real one."]}, "run_times": {"this_property": ["Our DFT code, r²SCAN+rVV10 single point, 10 runs (3 atoms): from 5 s (30 k-points, cell with vacuum) to 16 s (486 k-points) on 4 vCPUs (Intel Xeon), summing to 92 s.", "Our DFT code, r²SCAN+rVV10 relaxation in a fixed cell, 5 runs (3 atoms, 54 k-points, cell with vacuum): from 10 s (4 steps) to 14 s (5 steps) on 4 vCPUs (Intel Xeon), summing to 56 s.", "Our DFT code, r²SCAN+rVV10 single point with band energies, 3 runs (3 atoms, 30 k-points, cell with vacuum): from 10 s (bands at 40 k-points) to 16 s (bands at 85 k-points) on 4 vCPUs (Intel Xeon), summing to 38 s.", "Our DFT code, HSE06 single point with band energies, 2 runs (3 atoms): 16 s (243 k-points, bands at 10 k-points) and 22 s (36 k-points, bands at 8 k-points) on 16 vCPUs.", "Together these used 23 vCPU-minutes."]}}